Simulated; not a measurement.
{"formula": "BaMo2O2(P2O7)2", "space_group": "P2_1/c", "property": "Bader charges", "method": {"name": "r²SCAN+U (U = 2.7 eV on Mo), with Bader's analysis of the density", "program": "our DFT code", "known_error": "In our tests on over 100 crystals, our DFT code's and VASP's mean charges of an element differed by 0.01 e in the median, and by about 0.3 e at most, in perchlorates, where our DFT code's match a calculation with all the electrons."}, "notes": ["Sites are numbered by element in the order of the structure's list, and are given only where an element's atoms differ by 0.05 e or more.", "A Bader charge is not an oxidation state: in a salt it's usually smaller, and in an alloy it also counts how the atoms share the space.", "Our own script averages the atoms' charges, and gives any maximum of the density on a bond between two like atoms of a non-metal or metalloid to those atoms.", "The remaining notes are on the crystal's structure and ground state.", "The gap in r²SCAN+U may be too narrow, but a U on Mo or W can also open a gap in a crystal that is really a metal.", "r²SCAN+U can choose the wrong magnetic order, or give one to a crystal that really has none.", "A U can give moments to a compound with one d electron that really has none, as it does the metal SrVO₃, and VO₂, whose ions really pair."], "structure": {"cell": {"a": 8.039, "b": 7.931, "c": 12.33, "beta": 128.98}, "sites": [["Ba", "2a", 0, 0, 0], ["Mo", "4e", 0.3845, 0.2226, 0.8386], ["P", "4e", 0.0355, 0.6022, 0.2108], ["P", "4e", 0.3455, 0.091, 0.567], ["O", "4e", 0.0889, 0.1437, 0.2361], ["O", "4e", 0.1114, 0.7484, 0.178], ["O", "4e", 0.139, -0.001, 0.4356], ["O", "4e", 0.2052, 0.0279, 0.8113], ["O", "4e", 0.2782, 0.1939, 0.6391], ["O", "4e", 0.3806, 0.6235, 0.5803], ["O", "4e", 0.4245, 0.2118, 0.5124], ["O", "4e", 0.4954, 0.0445, 0.3366]], "relaxed_in": "r²SCAN+U (U = 2.7 eV on Mo)", "starting_structure": "a calculated one from the Materials Project"}, "values": {"mean_charges_e": {"Ba": 1.75, "Mo": 2.73, "P": 3.88, "O": -1.42}, "charges_of_unlike_sites_e": {"O1": -1.52, "O2": -1.54, "O3": -1.59, "O4": -1.45, "O5": -1.48, "O6": -0.83, "O7": -1.47, "O8": -1.48}, "mean_basin_volumes_Å3": {"Ba": 24.4, "Mo": 9.7, "P": 2.8, "O": 15.6}}, "ground_state": {"method": "r²SCAN+U", "program": "our DFT code", "energy_above_hull_meV_per_atom": 0, "magnetic_order": "antiferromagnetic"}, "notes_on_the_results": {"notes": ["The remaining notes are on the crystal's structure and ground state.", "Another structure of this formula, a measured one (COD 1001448) in space group P2_1/c too but with its atoms arranged differently, lies 6 meV per atom above the crystal."]}, "run_times": {"this_property": ["Our DFT code, r²SCAN+U single point with Bader charges (46 atoms, 72 k-points, spin-polarised): 2.6 min on 16 vCPUs (AMD EPYC)."]}}